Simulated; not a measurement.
{"formula": "Na2Cm2Ti3O10", "space_group": "I4/mmm", "property": "relaxed structure and formation energy", "method": {"name": "r²SCAN", "program": "dft", "known_error": "On compounds of Pa to Cm in our tests, with or without rVV10, it missed over 50 measured formation enthalpies by 0.07 to 0.08 eV per atom and 147 volumes by 2.2% on average."}, "notes": ["DFT took every step of the relaxation. No distortion of lower symmetry was looked for, except any that an order of spins or orbitals brings, so the crystal may be unstable against one.", "The values with spin–orbit coupling rest on a further run, with no atom moved and the spins started along c. All the others leave it out. With Pa to Cm we haven't tested the coupling's effect on the formation energy against measurement, and it can differ much between functionals and between programs.", "The hull is built from a list of measured and predicted phases of these elements, in the same method. Most of those were relaxed by a learned potential and then loosely by DFT, which in a few left the potential's cell as it was.", "In our tests the cohesive energies of 22 transition metals missed by 0.4 eV per atom on average, and a compound carries its elements' errors in proportion.", "In our tests the cohesive energies of Th to Cm missed by up to 1 eV per atom.", "The density takes Cm's mass number as 247.", "A label such as Ti1 counts that element's sites, in the structure's order.", "Our list of phases has no other structure of this formula, so none was compared.", "Nearly all the compounds of Cm from which the hull is built are copies of like elements' compounds, so a missing competing phase is likelier than usual.", "Curium has no stable isotope, so this crystal is radioactive.", "Its gap is called direct or indirect in the zone of the magnetic cell, which is twice as large as the crystal's primitive cell and folds its bands.", "The gap in r²SCAN is typically 20 to 30% too narrow, by our tests.", "With spin–orbit coupling a gap in r²SCAN is usually too narrow, so it needn't be nearer the real one than the gap without.", "r²SCAN can choose the wrong magnetic order, or give one to a crystal that really has none."], "caution": "Some of these results are doubtful; see the notes after them.", "values": {"formation_energy_eV_per_atom": -3.177, "energy_above_hull_meV_per_atom": 37, "cohesive_energy_eV_per_atom": 6.25, "band_gap_eV": 2.37, "gap_is_direct": true, "least_direct_gap_eV": 2.37, "density_g_per_cm3": 6.77, "volume_Å3_per_atom": 12.17, "magnetic_order": "antiferromagnetic", "kind_of_order_is_decided_in_this_method": true, "net_moment_μB_per_formula_unit": 0.0, "formation_energy_with_spin_orbit_eV_per_atom": -3.164, "band_gap_with_spin_orbit_eV": 2.15, "dimensions_of_bonding": 3, "is_polar": false, "nearest_neighbours_Å": {"Ti–O": 1.74, "Na–O": 2.27, "Cm–O": 2.5}, "neighbours": {"Na": "9 O (1 at 2.27, 4 at 2.70 and 4 at 2.97 Å)", "Cm": "12 O (4 at 2.50, 4 at 2.71 and 4 at 2.87 Å) [CmO₁₂ cuboctahedron]", "Ti1": "6 O (4 at 1.91 and 2 at 1.92 Å) [TiO₆ octahedron]", "Ti2": "6 O (1 at 1.74, 4 at 1.95 and 1 at 2.26 Å) [TiO₆ octahedron, uneven bonds, angles 77 to 103°]", "O1": "2 Ti at 1.91 Å (180° apart) and 4 Cm at 2.87 Å", "O2": "2 Ti at 1.92 and 2.26 Å (180° apart) and 4 Cm at 2.71 Å", "O3": "1 Ti at 1.74 Å and 5 Na (1 at 2.27 and 4 at 2.70 Å)", "O4": "2 Ti at 1.95 Å (155° apart), 2 Cm at 2.50 Å and 2 Na at 2.97 Å"}, "shortest_distances_of_other_pairs_Å": {"Na–Ti": 3.27, "Cm–Ti": 3.38, "Na–Na": 3.46, "Cm–Cm": 3.81, "Ti–Ti": 3.81, "Na–Cm": 3.88}, "lowest_mixture_of_other_formulas": [{"formula": "Cm2Ti2O7", "space_group": "P2_1", "share_of_atoms": 0.485, "formation_energy_eV_per_atom": -3.513, "structure_is_by_analogy": true}, {"formula": "Na8Ti5O14", "space_group": "P-1", "share_of_atoms": 0.397, "formation_energy_eV_per_atom": -2.755, "structure_is_from": "the Materials Project"}, {"formula": "Cm2TiO5", "space_group": "Pnma", "share_of_atoms": 0.118, "formation_energy_eV_per_atom": -3.529, "structure_is_by_analogy": true}], "energy_above_that_mixture_meV_per_atom": 37}, "structure": {"cell": {"a": 3.814, "c": 28.447}, "sites": [["Na", "4e", 0, 0, 0.2881], ["Cm", "4e", 0, 0, 0.4246], ["Ti", "2a", 0, 0, 0], ["Ti", "4e", 0, 0, 0.147], ["O", "4c", 0, 0.5, 0], ["O", "4e", 0, 0, 0.0676], ["O", "4e", 0, 0, 0.2082], ["O", "8g", 0, 0.5, 0.132]], "relaxed_in": "r²SCAN", "before_relaxation": {"source": "a guess, made by putting other elements into another crystal's structure, with its cell estimated from like compounds, by learned potentials and a fit to DFT's volumes", "space_group": "I4/mmm", "cell": {"a": 3.814, "c": 28.614}, "sites": [["Na", "4e", 0, 0, 0.2878], ["Cm", "4e", 0, 0, 0.4246], ["Ti", "2a", 0, 0, 0], ["Ti", "4e", 0, 0, 0.146], ["O", "4c", 0, 0.5, 0], ["O", "4e", 0, 0, 0.0674], ["O", "4e", 0, 0, 0.2076], ["O", "8g", 0, 0.5, 0.1308]]}}, "notes_on_the_results": {"notes": ["Through its 9 O, Na shares faces with 4 Na, 1 Cm and 4 Ti, edges with 4 Na, and corners with 4 Na, 4 Cm and 1 Ti. Through its 12 O, Cm shares faces with 1 Na, 5 Cm and 8 Ti, and corners with 4 Na and 8 Cm. Through its 6 O, Ti1 shares faces with 8 Cm, and corners with 6 Ti (Ti–O–Ti 180°). Through its 6 O, Ti2 shares faces with 4 Na and 4 Cm, and corners with 1 Na and 5 Ti (Ti–O–Ti 155 to 180°).", "The formation energy is relative to bcc Na, antiferromagnetic distorted double hcp Cm, ω-Ti (lower in r²SCAN than its usual form) and O₂ molecules.", "The relaxed crystal is itself among the listed phases, one built by analogy with a form of Na₂Sm₂Ti₃O₁₀.", "Its band edges weren't searched for again with spin–orbit coupling, so its gap with that may be too wide."]}, "run_times": {"relaxation_and_ground_state": ["r²SCAN single point, 7 runs (spin-polarised): from 13 s (17 atoms, 49 k-points, light settings) to 1.8 min (34 atoms, 36 k-points, light settings) on 4 vCPUs, summing to 4.3 min.", "r²SCAN single point, 5 runs (34 atoms, spin-polarised): from 14 s (36 k-points, light settings) to 48 s (100 k-points) on 16 vCPUs (Intel Xeon), summing to 2.0 min.", "r²SCAN relaxation (17 atoms, 49 k-points, spin-polarised, 9 steps): 96 s on 16 vCPUs (Intel Xeon).", "r²SCAN single point with band energies, 3 runs (34 atoms, spin-polarised): from 33 s (24 k-points, bands at 10 k-points) to 34 s (100 k-points, bands at 8 k-points) on 16 vCPUs, summing to 1.7 min.", "r²SCAN+SOC single point with band energies (34 atoms, 24 k-points, bands at 10 k-points): 5.1 min on 16 vCPUs (Intel Xeon).", "Together these used 3.0 vCPU-hours."]}}